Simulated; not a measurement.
{"formula": "K2PdO2", "space_group": "Immm", "property": "infrared spectrum", "method": {"name": "r²SCAN, from the harmonic vibrations at Γ and the Born charges", "program": "dft", "known_error": "In our tests of r²SCAN on 200 measured infrared and Raman lines of 41 crystals, half of the frequencies were within 1.6% and nine in ten within 7%, soft ones worst, but no intensity was compared with a measurement."}, "notes": ["By symmetry, the optical modes are 2Ag + B1g + B2g + 2B3g, seen in Raman spectra alone; and 2B1u + 2B2u + 2B3u, seen in infrared spectra alone.", "Only a few kinds of bond are examined in naming a mode's motion, so it may also stretch others.", "The lines are at their harmonic, transverse frequencies. Stability away from Γ wasn't calculated. Intensities are areas, averaged over directions and for a mole of the formula as it's written. A relative one has the largest as 100, and is null where symmetry forbids the line. Brackets give the direction of the field that is absorbed. Only the main shares of the kinetic energy are given.", "The remaining notes are on the crystal's structure and ground state.", "In our tests on compounds of Rh, Ir, Pd, Pt or Au with oxygen or a halogen, the gap in r²SCAN was typically 30 to 50% narrower than HSE06's, which may itself be too wide."], "values": {"infrared_active_lines": 6, "strongest_line_cm-1": 462, "its_intensity_km_per_mol": 1255, "total_intensity_km_per_mol": 1964, "highest_polar_longitudinal_frequency_cm-1": 604, "lines": [{"frequency_cm-1": 101, "symmetry": "B2g", "relative_intensity": null, "raman_active": true, "kinetic_energy": "K 100%"}, {"frequency_cm-1": 113, "symmetry": "B3g", "relative_intensity": null, "raman_active": true, "kinetic_energy": "O 100%"}, {"frequency_cm-1": 126, "symmetry": "B3u (∥ a)", "relative_intensity": 3, "raman_active": false, "kinetic_energy": "K 64%, Pd 32%"}, {"frequency_cm-1": 140, "symmetry": "B2u (∥ b)", "relative_intensity": 9, "raman_active": false, "kinetic_energy": "K 64%, Pd 30%"}, {"frequency_cm-1": 155, "symmetry": "B3g", "relative_intensity": null, "raman_active": true, "kinetic_energy": "K 100%"}, {"frequency_cm-1": 155, "symmetry": "B1u (∥ c)", "relative_intensity": 10, "raman_active": false, "kinetic_energy": "K 64%, Pd 28%"}, {"frequency_cm-1": 198, "symmetry": "Ag", "relative_intensity": null, "raman_active": true, "kinetic_energy": "K 100%"}, {"frequency_cm-1": 266, "symmetry": "B1u (∥ c)", "relative_intensity": 5, "raman_active": false, "kinetic_energy": "O 77%, Pd 23%"}, {"frequency_cm-1": 461, "symmetry": "B1g", "relative_intensity": null, "raman_active": true, "kinetic_energy": "O 100%", "motion": "stretches Pd–O"}, {"frequency_cm-1": 462, "symmetry": "B3u (∥ a)", "relative_intensity": 100, "raman_active": false, "kinetic_energy": "O 80%, Pd 19%", "motion": "stretches Pd–O"}, {"frequency_cm-1": 505, "symmetry": "B2u (∥ b)", "relative_intensity": 29, "raman_active": false, "kinetic_energy": "O 79%, Pd 21%", "motion": "stretches Pd–O"}, {"frequency_cm-1": 520, "symmetry": "Ag", "relative_intensity": null, "raman_active": true, "kinetic_energy": "O 100%", "motion": "stretches Pd–O"}]}, "structure": {"cell": {"a": 3.133, "b": 6.045, "c": 8.5}, "sites": [["K", "4i", 0, 0, 0.3245], ["Pd", "2b", 0, 0.5, 0.5], ["O", "4g", 0, 0.2208, 0]], "relaxed_in": "r²SCAN", "starting_structure": "a calculated one from the Materials Project"}, "ground_state": {"method": "r²SCAN", "program": "dft", "energy_above_hull_meV_per_atom": 0, "magnetic_order": "none"}, "notes_on_the_results": {"notes": ["The Born charges, as means over directions and each element's atoms, are 1.21 for K, 1.38 for Pd and −1.90 for O. A line's dipole needn't follow from the mean Born charges, since their principal values run from −0.73 to 3.94 for Pd and from −3.01 to −0.93 for O."]}, "run_times": {"this_property": ["r²SCAN DFPT Γ-point phonons, permittivity and Born charges with their ground state (5 atoms, 288 k-points, further k-points of its own for the field's response): 14 s on 16 vCPUs (AMD EPYC)."]}}